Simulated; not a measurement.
{"property": "XPS core-level shifts at a defect", "host": "4H-SiC", "formula": "SiC", "space_group": "P6_3mc", "defect": "F on a site of C next to Ti on a site of Si", "symbol": "F_C–Ti_Si(-1)", "charge": -1, "series": ["Core-level shifts of F in 4H-SiC", "Core-level shifts of Ti in 4H-SiC", "Core-level shifts of the host's atoms around a guest on a site of C next to Ti on a site of Si in 4H-SiC"], "method": "Every value is calculated by DFT, and not measured, in the plane-wave PAW program VASP 6.6.1. The cell has 160 sites, on a lattice from r²SCAN in our DFT code, with one mean-value k-point, a cutoff of 410 eV and the PAW files C, F, Si_GW and Ti_sv. The start is the lowest state of this charge in an earlier search of many sites, shapes and spins, in r²SCAN and HSE06. Its relaxation is in the meta-GGA r²SCAN, as a closed shell. That state's bonds, charges and core levels are used to choose at most three atoms, within 5.5 Å of the defect. On that structure, r²SCAN, the screened hybrid HSE06 and the GGA PBEsol give each one's binding energy as the difference of two total energies (ΔSCF), without and with a whole core hole. Its electron leaves the cell, the valence electrons relax, and the atoms and the other core electrons are held. The hole has no spin, and there is no spin–orbit coupling. Such an energy holds a constant of the PAW file, so only its shift is given, from a reference in the same supercell. Our own code aligns each cell with the perfect one by its far atoms' core levels, and takes out the potential of a charged defect's images, as Kumagai and Oba's point charges (Phys. Rev. B 89, 195205) in the crystal's calculated static permittivity. Bader charges are from critic2, with the smooth valence density summed in the whole density's basins, so they can differ from all-electron ones. The warm-ups start from neutral atoms' density, which in a charged cell draws a harmless warning from VASP's mixer (BRMIX).", "definitions": "A positive shift is to a higher binding energy. It's that between two peaks of one sample, with one Fermi level, in the limit of few defects. A defect that moves the Fermi level also moves all the peaks together, which isn't counted. A charged defect's own potential is counted, with no screening by free carriers or by a nearby defect of the other sign. The initial-state part is from the Kohn–Sham core level in the ground state, and the screening part is the rest, which is negative where the electrons screen the hole better than at the reference. The final state is the one that an SCF with a closed shell reached, and there are no satellites, widths or intensities. Few atoms lie beside a dilute defect, so a shift doesn't show that its peak could be seen. A small v is a vacancy.", "lab_check": "This method missed its lab check, whose mark was a mean miss of 25%. On 36 shifts of a host's atom with one or two known bonds changed, r²SCAN's mean miss was 0.63 eV, or 56% of the measured shifts' mean size (59% in HSE06 and 52% in PBEsol). Of the 34 that were measured at 0.3 eV or more, it gave 33 the right sign and 1 almost no shift, but it gave the smaller shift of Si–H in silicon the wrong sign. All are lines of O, C, Si, Ge or As, so no metal's line was checked, and none was measured at a lone defect in a bulk crystal. They are of the same bond at a surface, at an interface or in a film, where its strain, screening and charge differ. Our shift was too large in 13 of the 14 where our defect was charged (mostly O–H), and too small in 15 of the 22 where it was neutral. On 6 shifts between two forms of a guest, mostly in heavily doped or implanted samples, r²SCAN's mean miss was 2.55 eV (89%), with every sign right. Most of that miss is from two shifts in SiO₂ between forms of opposite charge, which it made about 2.5 times too large.", "known_error": "In our tests in r²SCAN, a cell about twice as large moved 35 shifts at 16 charged defects by a mean 0.02 eV (1.5% of their mean size) and at most 0.08, and 12 shifts at 6 neutral ones by a mean 0.04 eV (6%) and at most 0.15, at a deep defect in silicon. A cutoff of 600 eV with harder PAW files for the light elements moved 20 shifts by a mean 0.01 eV (0.7%). Like atoms' core levels in the perfect cells differ by up to 0.04 eV, and mostly by under 0.01, so a shift of under 0.1 eV means little. Searching 61 defects again, with three times the random moves, found a lower state at 7 of their 183 stable charges (4%).", "notes": ["In our tests on a few gas molecules, the frozen core of this PAW file for Si made Si 2p shifts about 10% larger than all-electron ΔSCF's in PySCF with bonds to F or Cl, and about 20% with bonds to O."], "lines": [{"line": "F 1s", "atom": "F1", "which": "the defect's own F", "neighbours_in_r²SCAN": "1 Si at 1.60 Å and 1 Ti at 2.04 Å", "Bader_charge_in_r²SCAN_e": -0.92, "against": "the line of F_C(+1) in the same crystal", "shift_eV": {"r²SCAN": -1.54, "HSE06": -1.52, "PBEsol": -1.44}, "agreement_between_methods": "The three methods agree on the sign. They span 0.10 eV, or 7% of their mean size.", "parts_in_r²SCAN_eV": {"initial_state": -1.75, "screening": 0.21}, "alignment_and_images_included_in_r²SCAN_eV": -0.64, "reference_sites_in_r²SCAN": [{"neighbours": "2 Si at 1.79 to 1.80 Å", "Bader_charge_e": -0.99}]}, {"line": "Ti 2p", "atom": "Ti2", "which": "the defect's own Ti", "neighbours_in_r²SCAN": "3 C at 2.00 to 2.13 Å and 1 F at 2.04 Å", "Bader_charge_in_r²SCAN_e": 1.67, "against": "the line of Ti_Si(0) in the same crystal", "note": "With the hole the lowest empty level lies only 0.05 eV in PBEsol above the highest filled one, at this k-point, and the far atoms feel only part of the charge that they do of a hole in the perfect crystal (60% in r²SCAN, 55% in HSE06 and 60% in PBEsol). So some charge may have fallen towards that hole, or another final state may lie close by, and this shift is less sure.", "shift_eV": {"r²SCAN": -1.1, "HSE06": -1.39, "PBEsol": -0.95}, "agreement_between_methods": "The three methods agree on the sign. They span 0.44 eV, or 38% of their mean size.", "parts_in_r²SCAN_eV": {"initial_state": -0.61, "screening": -0.49}, "alignment_and_images_included_in_r²SCAN_eV": -0.33, "reference_sites_in_r²SCAN": [{"neighbours": "4 C at 2.00 to 2.02 Å", "Bader_charge_e": 1.77}]}, {"line": "Si 2p", "atom": "Si3", "which": "the Si whose bonds the defect changes most, or one of several such, which is on or near a site of its own, 1.6 Å from the nearest part of the defect", "neighbours_in_r²SCAN": "1 F at 1.60 Å and 3 C at 1.83 to 1.84 Å", "Bader_charge_in_r²SCAN_e": 2.86, "against": "the line of Si on the same kind of site in the perfect crystal", "shift_eV": {"r²SCAN": 0.52, "HSE06": 0.52, "PBEsol": 0.44}, "shift_from_the_mean_line_of_all_its_sites_eV": {"r²SCAN": 0.5, "HSE06": 0.5, "PBEsol": 0.42}, "agreement_between_methods": "The three methods agree on the sign. They span 0.08 eV, or 16% of their mean size.", "parts_in_r²SCAN_eV": {"initial_state": 0.35, "screening": 0.17}, "alignment_and_images_included_in_r²SCAN_eV": -0.3, "reference_sites_in_r²SCAN": [{"is_this_atom's": true, "share": 0.5, "neighbours": "4 C at 1.88 to 1.89 Å", "Bader_charge_e": 2.74, "shift_from_the_mean_eV": -0.02}, {"share": 0.5, "neighbours": "4 C at 1.89 to 1.90 Å", "Bader_charge_e": 2.73, "shift_from_the_mean_eV": 0.02}]}], "structure_in_r²SCAN": {"shape": "One F lies 0.88 Å from a 4-fold site of C, with 1 Si at 1.60 Å and 1 Ti at 2.04 Å. One Ti lies 0.32 Å from a 4-fold site of Si, with 3 C at 2.00 to 2.13 Å and 1 F at 2.04 Å. Those two atoms are 2.04 Å apart. The site of C that holds F is of kind 2 of 2, which has 4 Si at 1.89 Å in the perfect crystal. The site of Si that holds Ti is of kind 2 of 2, which has 4 C at 1.89 to 1.90 Å in the perfect crystal.", "largest_force_eV_per_Å": 0.03, "triplet_above_the_closed_shell_at_this_structure_and_k_point_eV": 0.49, "nearest_and_most_shifted_atoms": {"columns": "atom, x, y and z (Å from the defect's middle), Bader charge (e), and initial-state shift (eV; C 1s, F 1s, Si 2p and Ti 2p) from its own site in the perfect crystal, or for one of the defect's own atoms from its reference", "rows": ["F1 0.593 -0.286 -0.780 -0.92 -1.75", "Ti2 -0.593 0.286 0.781 +1.67 -0.61", "Si3 0.651 -0.418 -2.377 +2.86 +0.35", "C4 -0.830 0.420 2.763 -2.54 -0.84", "C5 -2.418 -0.520 0.030 -2.58 -0.84", "C6 -0.826 2.270 0.030 -2.57 -0.83", "Si7 2.106 0.488 0.892 +1.78 -0.90", "C8 0.672 1.409 -2.587 -2.75 -0.41", "Si9 0.564 -2.155 0.867 +1.73 -1.01", "C10 -0.910 -1.365 -2.560 -2.76 -0.32", "C11 2.225 -1.342 -2.543 -2.76 -0.24", "Si12 0.713 -0.470 3.302 +2.74 -0.41", "Si13 0.679 3.103 0.697 +2.73 -0.52", "Si14 -0.863 2.232 -1.831 +2.74 -0.32", "Si15 -2.396 -2.240 0.693 +2.73 -0.53", "C16 2.221 2.237 0.071 -2.73 -0.39", "C17 0.685 -2.279 2.742 -2.77 -0.62", "C18 2.272 0.460 2.761 -2.77 -0.66"]}, "references": {"F_C(+1)": "One F lies 0.86 Å from a 4-fold site of C, with 2 Si at 1.79 to 1.80 Å. The site of C that holds F is of kind 2 of 2, which has 4 Si at 1.89 Å in the perfect crystal.", "Ti_Si(0)": "One Ti lies on a 4-fold site of Si, with 4 C at 2.00 to 2.02 Å. The site of Si that holds Ti is of kind 1 of 2, which has 4 C at 1.88 to 1.89 Å in the perfect crystal."}, "primitive_cell_Å": ["3.0779 0.0000 0.0000", "-1.5390 2.6655 0.0000", "0.0000 0.0000 10.0772"], "supercell_matrix": [[0, 4, 0], [2, -1, -1], [-5, -2, 0]], "nearest_image_Å": 12.3}, "run_times": ["r²SCAN relaxation in VASP, with core levels and a triplet's single point, 3 runs (160 atoms): 335 to 634 s each on 16 vCPUs (AMD EPYC).", "r²SCAN relaxation of the perfect cell in VASP, with core levels and Bader charges (160 atoms): 369 s on 16 vCPUs (AMD EPYC).", "r²SCAN single point in VASP, and its Bader charges in critic2, 4 runs (160 atoms): 179 to 319 s each on 16 vCPUs (AMD EPYC).", "r²SCAN single points without a core hole and with each, in VASP, from a semilocal warm-up, 5 runs (160 atoms): 379 to 752 s each on 16 vCPUs (AMD EPYC, Intel Xeon).", "HSE06 single point without a core hole, in VASP, from a semilocal warm-up, 4 runs (160 atoms): 336 to 708 s each on 16 vCPUs (AMD EPYC, Intel Xeon).", "HSE06 single point with a core hole, in VASP, from a semilocal warm-up, 9 runs (160 atoms): 397 to 3,229 s each on 16 vCPUs (AMD EPYC, Intel Xeon).", "PBEsol single points without a core hole and with each, in VASP, from a semilocal warm-up, 5 runs (160 atoms): 191 to 538 s each on 16 vCPUs (AMD EPYC, Intel Xeon).", "PBEsol single point without a core hole, in VASP, from a semilocal warm-up (160 atoms): 72 s on 16 vCPUs (AMD EPYC)."]}